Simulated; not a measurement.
{"formula": "Mn2Pd9Sb", "space_group": "P4/mmm", "property": "electric field gradients and quadrupole couplings", "method": {"name": "r²SCAN", "program": "our DFT code", "known_error": "In our tests on 74 crystals, none a known magnet or with a U, 83 quadrupole couplings lay typically 10% from the measured ones, but small ones can be far off, and in four salts with nearly degenerate d orbitals Fe's Mössbauer splittings were mostly 1.6 to 3 times too large."}, "notes": ["The gradients are for atoms at rest. Vzz is the tensor's principal value of largest size. A coupling is the size of eQVzz/h, for the isotope's tabulated quadrupole moment Q (Stone, IAEA, INDC(NDS)-0833, 2021). A site's number counts its element's sites in the structure's order.", "Spin–orbit coupling is left out, which can move the gradients at and beside Sb. In our tests it moved some heavy elements' by next to nothing, and Bi's in Bi₂Se₃ by over half.", "The gradients are those of the magnetic state, whose order, uneven filling of the orbitals or slight distortion can give a site a gradient or an asymmetry that the structure's symmetry forbids. Where it makes a site's atoms differ, the largest is given. An NQR line leaves out the hyperfine field of that order, which would split it.", "The remaining notes are on the crystal's structure and ground state.", "r²SCAN can give a metal moments that are too large, or that the real one lacks, and can choose the wrong order."], "caution": "Some of these results are doubtful; see the notes after them.", "structure": {"cell": {"a": 3.96, "c": 11.709}, "sites": [["Mn", "2g", 0, 0, 0.3388], ["Pd", "1c", 0.5, 0.5, 0], ["Pd", "2e", 0, 0.5, 0.5], ["Pd", "2h", 0.5, 0.5, 0.3355], ["Pd", "4i", 0, 0.5, 0.1717], ["Sb", "1a", 0, 0, 0]], "relaxed_in": "r²SCAN", "starting_structure": "a calculated one from the Alexandria database"}, "values": {"sites": {"Mn": {"Vzz_1e21_V_per_m2": 0.2, "asymmetry": 0.0, "isotope": "55Mn", "quadrupole_coupling_size_MHz": 1.57, "highest_NQR_line_MHz": 0.47}, "Pd1": {"Vzz_1e21_V_per_m2": -7.71, "asymmetry": 0.0, "isotope": "105Pd", "quadrupole_coupling_size_MHz": 123, "highest_NQR_line_MHz": 36.9}, "Pd2": {"Vzz_1e21_V_per_m2": -2.35, "asymmetry": 0.11, "isotope": "105Pd", "quadrupole_coupling_size_MHz": 37.5, "highest_NQR_line_MHz": 11.2}, "Pd3": {"Vzz_1e21_V_per_m2": -2.04, "asymmetry": 0.0, "isotope": "105Pd", "quadrupole_coupling_size_MHz": 32.5, "highest_NQR_line_MHz": 9.76}, "Pd4": {"Vzz_1e21_V_per_m2": -6.14, "asymmetry": 0.07, "isotope": "105Pd", "quadrupole_coupling_size_MHz": 97.9, "highest_NQR_line_MHz": 29.3}, "Sb": {"Vzz_1e21_V_per_m2": 0.8, "asymmetry": 0.0, "Vzz_axis": "along c", "isotope": "121Sb", "quadrupole_coupling_size_MHz": 10.5, "highest_NQR_line_MHz": 3.16}}}, "ground_state": {"method": "r²SCAN", "program": "our DFT code", "energy_above_hull_meV_per_atom": 13, "magnetic_order": "ferromagnetic"}, "notes_on_the_results": {"notes": ["At Sb, a coarser mesh of k-points changes the gradient by 7%.", "By Löwdin's projections, Sb's p orbital along the axis of Vzz holds 1.05 electrons, and the two across it 1.04 each on average. These counts move charge from anions to cations, so they compare only between sites with like neighbours, and to about 0.03 electron. In our tests an imbalance of under 0.2 electron followed the gradient poorly.", "The gradient at Pd1, Pd2, Pd3 and Pd4 is what is left of large parts that cancel. In our repeats of gradients over 0.3 × 10²¹ V/m² that passed our other checks, our DFT code's and VASP's sizes differed by over a quarter at 3 of 36 sites of Pd and 12 of 55 of Pt.", "At Mn, Pd1, Pd2, Pd3 and Pd4, a coarser mesh of k-points may change the gradient by up to a quarter, or by 0.04 × 10²¹ V/m² where it is small."]}, "run_times": {"this_property": ["Our DFT code, r²SCAN single point with electric field gradients, 2 runs (12 atoms, spin-polarised): 20 s (486 k-points) and 57 s (1,014 k-points) on 16 vCPUs (AMD EPYC).", "Our DFT code, r²SCAN single point (12 atoms, 648 k-points, spin-polarised): 31 s on 16 vCPUs (AMD EPYC).", "Together these used 29 vCPU-minutes."]}}